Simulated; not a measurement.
{"formula": "AlVO4", "space_group": "Cmcm", "property": "orbital make-up of the electronic states", "method": {"name": "r²SCAN, with Löwdin's projections of the states", "program": "our DFT code", "known_error": "In our tests on 61 crystals, our DFT code and VASP agreed within 0.05 eV on a centre and 1 point on a share nine times in ten, but another choice of orbitals often changes a share by 10 to 60% of itself, and typically moves a centre by 0.1 eV, or by 0.3 for an early metal's d and 0.7 for a metal's p."}, "notes": ["Our DFT code projects the states on free atoms' orbitals, made orthogonal by Löwdin's method, and our own script averages over energy, so counts and shares are approximate.", "A shell's centre is the mean energy of the middle 80% of its filled states, over all its element's atoms, and its marks are the means around their 10% and 90% points. Its count includes its share of the bonds, so a formally empty shell has one too.", "What a shell has below the lowest energy that is counted, as in the 2s bands of N, O and F, is left out, so its count can be short.", "Energies are from the valence-band top, and states are counted down to −12 eV. A shell may have gaps between its marks, so its centre is a mean and needn't be a level. Weight in a distant band can pull a mark far out, and the centre too.", "The shares of the highest filled and the lowest empty state are means over any states that are degenerate with them. Those within 0.3 eV can differ, since a flatter band nearby can outweigh that state.", "The rest of the states lies in shells that aren't named, such as most elements' outer s, or in no orbital, as between the atoms. Most metals' empty p shells aren't projected on, so their neighbours' counts and shares take in part of that weight.", "The remaining notes are on the crystal's structure and ground state.", "In our tests on thirteen oxides of pentavalent V, the gap in r²SCAN was from 13% narrower than the measured one to 30% wider, and more often wider."], "caution": "The crystal's structure or ground state is in some doubt; see the notes after the results.", "values": {"filled_shells": {"Al 3p": {"electrons_per_atom": 0.6, "centre_eV": -4.02, "lower_mark_eV": -5.0, "upper_mark_eV": -1.9}, "V 3d": {"electrons_per_atom": 2.9, "centre_eV": -3.28, "lower_mark_eV": -5.1, "upper_mark_eV": -1.3}, "O 2p": {"electrons_per_atom": 4.9, "centre_eV": -2.5, "lower_mark_eV": -4.9, "upper_mark_eV": -0.7}}, "shares_within_0.3_eV_of_the_valence_band_top_percent": {"O 2p": 97, "V 3d": 2, "the rest": 1}, "shares_within_0.3_eV_of_the_conduction_band_bottom_percent": {"V 3d": 70, "O 2p": 25, "Al 3p": 1, "the rest": 3}, "shares_of_the_highest_filled_state_percent": {"O 2p": 99, "the rest": 1}, "shares_of_the_lowest_empty_state_percent": {"V 3d": 74, "O 2p": 21, "Al 3p": 2, "the rest": 4}}, "structure": {"cell": {"a": 5.497, "b": 8.067, "c": 5.822}, "sites": [["Al", "4a", 0, 0, 0], ["V", "4c", 0, 0.3578, 0.25], ["O", "8f", 0, 0.2334, 0.0257], ["O", "8g", 0.2286, 0.9807, 0.25]], "relaxed_in": "r²SCAN", "starting_structure": "a calculated one from the Alexandria database"}, "ground_state": {"method": "r²SCAN", "program": "our DFT code", "energy_above_hull_meV_per_atom": 21, "magnetic_order": "none"}, "notes_on_the_results": {"notes": ["The remaining notes are on the crystal's structure and ground state.", "The crystal lies 21 meV per atom above another structure of this formula, one from the Materials Project in space group P-1."]}, "run_times": {"this_property": ["Our DFT code, r²SCAN single point with density of states (12 atoms, 180 k-points, 1,440-point k-mesh for the density of states): 13 s on 16 vCPUs (AMD EPYC)."]}}